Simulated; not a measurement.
{"formula": "Rb2K3NaBr6", "space_group": "C2/m", "property": "refractive index and optical absorption", "method": {"name": "r²SCAN+rVV10 by independent particles, moved to HSE06's gap, without excitons, local fields, phonons or spin–orbit coupling", "program": "dft", "known_error": "In our tests on 54 crystals with direct gaps over 1.2 eV, it missed the refractive index measured below the gap by 3% on average, while Abbe numbers were about a quarter too high, and absorption near the edge was often only half the measured."}, "notes": ["The onsets rest on HSE06's gap, which is too narrow in such halides, and leave out excitons, which lower a real edge and so take back part of that error. In our tests on five, that gap lay from 1.5 eV under the measured edge of absorption to 0.3 above it.", "The remaining notes are on the crystal's structure and ground state.", "The gap of a halide in r²SCAN+rVV10 is typically 25 to 35% too narrow, by our tests."], "caution": "Some of these results are doubtful; see the notes after them.", "structure": {"cell": {"a": 8.054, "b": 13.931, "c": 7.993, "beta": 109.68}, "sites": [["Rb", "4g", 0, 0.1657, 0], ["K", "2c", 0, 0, 0.5], ["K", "4h", 0, 0.3291, 0.5], ["Na", "2b", 0, 0.5, 0], ["Br", "4i", 0.2748, 0, 0.248], ["Br", "8j", 0.2388, 0.3441, 0.2495]], "relaxed_in": "r²SCAN+rVV10", "starting_structure": "a calculated one from the Alexandria database"}, "values": {"refractive_index_at_long_wavelengths": 1.62, "electronic_permittivity": 2.62, "refractive_index_at_589_nm": 1.64, "birefringence_at_long_wavelengths": 0.001, "birefringence_at_589_nm": 0.001, "abbe_number": 38, "onset_of_direct_absorption_at_1_per_μm_eV": 5.51, "onset_above_band_gap_eV": 0.03, "onset_of_direct_absorption_at_10_per_μm_eV": 6.27, "direct_absorption_at_589_nm_per_μm": 0, "efficiency_of_an_ideal_solar_cell_0.5_μm_thick_by_direct_absorption_percent": 0.0}, "ground_state": {"method": "r²SCAN+rVV10", "program": "dft", "energy_above_hull_meV_per_atom": 21, "magnetic_order": "none"}, "notes_on_the_results": {"notes": ["Every transition is moved up by 0.63 eV, which makes the least direct gap 5.48 eV, as in HSE06. That is also its band gap.", "The transition across r²SCAN+rVV10's least direct gap, at Γ, is allowed: its Kane energy 2|p|²/m is 7.30 eV, as a mean over polarisations. That is summed over the 3 transitions within about 0.03 eV of the lowest.", "The polarisations' onsets lie close together: their spread, from where one reaches 1 per μm to where all do, is 0.02 eV.", "Up to 12 eV, the mean ε₂, smoothed by 0.1 eV, has peaks of 4.2 at 8.0 eV and 4.3 at 10.6 eV.", "Spin–orbit coupling, which is left out, narrows the least direct gap by 0.16 eV, and may move the onsets by as much."]}, "run_times": {"this_property": ["HSE06 single point with band energies (12 atoms, 18 k-points, bands at 4 k-points): 18 s on 16 vCPUs (Intel Xeon).", "r²SCAN+rVV10 single point with independent-particle optics (12 atoms, 36 k-points, 120 bands, k·p interpolation between the k-points): 65 s on 4 vCPUs (Intel Xeon).", "r²SCAN+rVV10 single point with independent-particle optics (12 atoms, 36 k-points, 1 k-point for the optics, 39 empty bands): 38 s on 4 vCPUs (Intel Xeon).", "Together these used 12 vCPU-minutes."]}}